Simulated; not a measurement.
{"formula": "SrLaAgS3", "space_group": "P2_1/m", "property": "electric field gradients and quadrupole couplings", "method": {"name": "r²SCAN+rVV10", "program": "dft", "known_error": "In our tests on 74 crystals, 83 quadrupole couplings of various elements lay typically 10% from the measured ones, and within 25% four times in five, though small ones can be far off."}, "notes": ["The gradients are for atoms at rest. Vzz is the tensor's principal value of largest size. A coupling is the size of eQVzz/h, for the isotope's tabulated quadrupole moment Q (Stone, IAEA, INDC(NDS)-0833, 2021). A site's number counts its element's sites in the structure's order.", "The remaining notes are on the crystal's structure and ground state.", "r²SCAN+rVV10 puts Cu's and Ag's filled d levels too high, so such a compound's gap is typically 0.6 to 1.1 eV too narrow, and can close."], "caution": "Some of these results are doubtful; see the notes after them.", "values": {"sites": {"Ag": {"Vzz_1e21_V_per_m2": 3.83, "asymmetry": 0.01}, "Sr": {"Vzz_1e21_V_per_m2": 2.62, "asymmetry": 0.33, "isotope": "87Sr", "quadrupole_coupling_size_MHz": 19.3, "highest_NQR_line_MHz": 3.19}, "La": {"Vzz_1e21_V_per_m2": 6.63, "asymmetry": 0.8, "Vzz_axis": "along c", "isotope": "139La", "quadrupole_coupling_size_MHz": 33.0, "highest_NQR_line_MHz": 6.59}, "S1": {"Vzz_1e21_V_per_m2": 3.98, "asymmetry": 0.35, "isotope": "33S", "quadrupole_coupling_size_MHz": 6.68, "highest_NQR_line_MHz": 3.41}, "S2": {"Vzz_1e21_V_per_m2": -1.55, "asymmetry": 0.7, "isotope": "33S", "quadrupole_coupling_size_MHz": 2.61, "highest_NQR_line_MHz": 1.41}, "S3": {"Vzz_1e21_V_per_m2": -4.5, "asymmetry": 0.89, "isotope": "33S", "quadrupole_coupling_size_MHz": 7.55, "highest_NQR_line_MHz": 4.25}}}, "structure": {"cell": {"a": 7.306, "b": 4.17, "c": 9.42, "beta": 96.38}, "sites": [["Ag", "2e", 0.0733, 0.25, 0.0972], ["Sr", "2e", 0.3201, 0.25, 0.8259], ["La", "2e", 0.7577, 0.25, 0.6014], ["S", "2e", -0.0375, 0.25, 0.341], ["S", "2e", 0.4981, 0.25, 0.346], ["S", "2e", 0.7297, 0.25, 0.941]], "relaxed_in": "r²SCAN+rVV10", "starting_structure": "a calculated one from the Open Quantum Materials Database"}, "ground_state": {"method": "r²SCAN+rVV10", "program": "dft", "energy_above_hull_meV_per_atom": 36, "magnetic_order": "none"}, "notes_on_the_results": {"notes": ["Where the asymmetry is near 1, Vzz's sign and axis say little.", "The remaining notes are on the crystal's structure and ground state.", "The crystal's relaxation moved far from the starting structure."]}, "run_times": {"this_property": ["r²SCAN+rVV10 single point with electric field gradients (12 atoms, 140 k-points): 5 s on 16 vCPUs (AMD EPYC)."]}}